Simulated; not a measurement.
{"formula": "LuNiSi3", "space_group": "Cmmm", "property": "sound speeds, the Debye temperature, and rough estimates of the thermal conductivity", "method": {"name": "Christoffel's equation for sound, starting from the crystal as relaxed in PBEsol", "program": "dft", "run_in": "PBEsol", "by_quantity": ["Debye temperature, longitudinal speed of sound, transverse speed of sound: PBEsol, from the elastic constants"], "in_general": "The elastic constants, from strained cells in the ground state's own method, give the speeds and the Debye temperature. Cahill's model gives the conductivity of a glass, and Slack's formula a rough one for the crystal, with no scattering calculated and the anharmonicity guessed from Poisson's ratio. In our test on 51 measured crystals, with r²SCAN's elastic constants, Slack's was typically off by a factor of 2.6, either way. The ground state's own program gives the stresses. Our own scripts fit the elastic constants to them, and apply the published formulas."}, "values": {"longitudinal_sound_speed_of_a_polycrystal_in_km/s": 6.11, "shear_sound_speed_of_a_polycrystal_in_km/s": 3.64, "Debye_mean_of_the_sound_speeds_in_km/s": 4.02, "highest_sound_speed_in_any_direction_in_km/s": 6.86, "lowest_sound_speed_in_any_direction_in_km/s": 3.47, "acoustic_impedance_of_a_polycrystal_in_MRayl": 41.9, "Debye_temperature_from_the_elastic_constants_in_K": 481, "least_lattice_thermal_conductivity_at_300_K_by_Cahill's_model_in_W/(m_K)": 1.04, "lattice_thermal_conductivity_at_300_K_by_Slack's_formula_in_W/(m_K)": null}, "structure": {"cell": {"a": 3.859, "b": 20.715, "c": 3.851}, "sites": [["Lu", "4i", 0, 0.1695, 0], ["Ni", "4j", 0, 0.3884, 0.5], ["Si", "4i", 0, 0.4434, 0], ["Si", "4j", 0, 0.0567, 0.5], ["Si", "4j", 0, 0.282, 0.5]], "relaxed_in": "PBEsol", "starting_structure": "a calculated one, made by putting other elements into a structure from the Materials Project or the Crystallography Open Database and relaxing it with the learned potential PET-OMat"}, "notes_on_the_results": {"notes": ["Sound, from the elastic constants by the DFT code's PBEsol: in a polycrystal 6.11 km/s lengthwise and 3.64 in shear, from a bulk modulus of 135 GPa, a shear modulus of 90.7 GPa and a density of 6.86 g/cm³. Its acoustic impedance is 41.9 MRayl.", "The three waves' speeds in km/s are 6.10, 3.72 and 3.48 along a; 6.86, 3.72 and 3.47 along b; 5.74, 3.48 and 3.47 along c. Over all directions they range from 3.47 to 6.86.", "Debye temperature: 481 K, from a mean speed of 4.02 km/s, which is over the single crystal's directions and weights the slowest waves most.", "Cahill's model gives 1.04 W/(m K) at 300 K for the conductivity that its lattice would have as a glass, which is roughly the least that it could have.", "In PBEsol it is a metal, whose electrons carry and scatter heat, so Slack's estimate is left out."]}, "run_times": {"this_calculation": ["PBEsol relaxation in a fixed cell for the elastic constants, 6 runs (10 atoms, 18×18×18 k-mesh): from 3.5 min (4 steps) to 9.7 min (6 steps) on 16 vCPUs, summing to 44 min."]}}